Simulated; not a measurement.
{"material": "amorphous SiO₂/largely crystalline HfO₂ with an oxide layer of 75% In and 25% Ho", "family": "dipole layers between amorphous silica and largely crystalline hafnia", "design": {"dopant": "Ho", "codopant": "In", "share": 75}, "added_cations_1e14_per_cm2": {"Ho": 1.81, "In": 5.44}, "method": "Learned potentials made this structure. NEP89 quenched the two films, and PET-MAD relaxed them, and then, with every mass set to 25 u, melted the middle of the stack at 5000 K, held it at 3200 K for 4.5 ps, cooled it to 1400 K in 9 ps and then to 100 K, and relaxed it. r²SCAN in our DFT code at 500 eV (PAW, Γ point, dipole correction) then relaxed it for up to 12 steps, towards 0.12 eV/Å. Atoms tagged 0 stayed where the potentials put them, and those tagged 2 moved as one body. The undoped stacks' and crystalline oxides' values were calculated beforehand in our DFT code, with the same PAW files. A threshold shift is the vacuum step of a blank, which is the same stack with a layer of HfO₂, less this stack's. The learned potential is poor for open 4f shells, so it melted Y in place of Ho, and only the DFT relaxation tells the two apart. There Ho is trivalent, with its 4f electrons held in the core, so their levels are left out of the gap.", "check_against_measurements": "This method missed its check: for six elements, differences between mean shifts were 0.32 V off, where 0.25 was allowed and predicting no change gives 0.44. That supports a large change's direction, and not its size. The other quantities are unchecked. No measured shift was compared for Ho. No measured shift was compared for In.", "limits": "There is no silicon channel, gate metal or fixed charge, and the layer was put at the interface by hand. The potentials have no explicit long-range electrostatics. PET-MAD's energies favour large dipoles more than r²SCAN's do, so it probably exaggerates differences between layers. The slab's free faces can set its gap. The melt's height is fixed by an assumed volume for each oxide, which the added thickness mostly repeats.", "note": "This is one small glass. Its step scatters from glass to glass by 0.6 to 1.2 V, depending on the layer, so only the mean of many is a prediction. A state's shares are as our DFT code divides it among the atoms, and another division would give other shares.", "caution": "Some of these results are doubtful; see the notes after them.", "zero_of_the_shifts": "The blank only adds HfO₂ to HfO₂, which should shift nothing, yet its vacuum step lies 0.26 ± 0.05 V from that of the stack with no layer, for an unknown cause. So the zero of these shifts is unsure by about that much, and those from the blank were mostly more negative than the measured ones. This layer's mean shift is negative from the blank and positive from the stack with no layer, so the calculation doesn't show which way it moves a threshold.", "threshold_shift_of_all_cells_V": {"mean": -0.193, "standard_error": 0.067, "cells": 126, "mean_from_the_stack_with_no_layer": 0.059}, "r2SCAN": {"vacuum_step_hafnia_less_silica_eV": -1.113, "slab_gap_eV": 2.951, "highest_filled_state_shares": {"Si": 0.0, "O": 0.96, "Hf": 0.04, "In": 0.0, "Ho": 0.0}, "lowest_empty_state_shares": {"Si": 0.03, "O": 0.57, "Hf": 0.04, "In": 0.34, "Ho": 0.02}, "threshold_shift_V": -0.366, "largest_force_left_eV_per_angstrom": 0.119, "dopants": {"Ho": {"effective_coordination_number": 5.0, "oxygen_bond_angstrom": 2.204, "share_of_its_oxygens_on_Si": 0.82, "share_of_its_oxygens_on_Hf": 0.18}, "In": {"effective_coordination_number": 4.77, "oxygen_bond_angstrom": 2.14, "share_of_its_oxygens_on_Si": 0.43, "share_of_its_oxygens_on_Hf": 0.52}}, "Si_O_Si_bridges": 42, "oxygens_on_one_Si": 12, "O_O_bonds": 0}, "structure_from_the_learned_potentials": {"cell_angstrom": [10.5, 10.5, 29.0], "elements": "Si O Si O O O O O O Si O O Si O O O Si O O O Si O O O Si O O O O O Si O Si Si Si Si Si Si O O O O O Si Si O O O Si O O Si O Si Si O O Si O Si O O O O Si O O O O O Si O O Hf O O O O O O O O Hf Hf O Hf O O Hf O O O O O O O O O Hf Hf Hf Hf Hf Hf Hf O Hf O O O O O Hf Hf Hf Hf O O O Hf O O O Hf O O O Hf O O O O O Hf Hf O O O O Hf O Hf O O O O In In O Ho In O In O In O O In Ho O O O O O", "tags": "00101001100001000111111100000101000011100011011011010110011001000110111021122122111211212121211222121211122111121121221122221122221212211212122111111111111111111111", "positions_angstrom": [[4.132, 8.754, 5.957], [2.688, 8.373, 5.255], [8.923, 10.37, 12.467], [7.721, 10.191, 6.318], [8.824, 6.65, 14.853], [3.812, 10.216, 6.565], [1.936, 1.716, 6.076], [4.034, 2.983, 10.226], [3.912, 8.944, 12.676], [5.612, 3.394, 6.669], [0.353, 2.418, 8.165], [10.269, 0.332, 6.672], [8.254, 7.881, 8.493], [9.586, 2.752, 10.369], [8.756, 3.938, 7.928], [3.432, 5.638, 8.375], [9.342, 2.672, 8.759], [1.634, 2.046, 10.683], [4.68, 7.586, 14.968], [6.706, 2.572, 10.573], [3.392, 7.755, 11.643], [5.818, 4.913, 10.66], [5.549, 2.144, 12.873], [1.368, 6.207, 9.926], [0.407, 1.832, 6.627], [3.043, 1.366, 8.345], [9.001, 9.326, 8.475], [4.945, 4.82, 6.246], [0.233, 7.231, 5.577], [9.046, 0.188, 14.088], [9.237, 6.753, 6.015], [3.378, 7.871, 10.009], [8.638, 3.799, 6.301], [2.546, 6.866, 9.0], [3.883, 5.871, 6.82], [1.753, 7.31, 6.103], [0.994, 6.234, 11.525], [6.993, 2.137, 12.116], [3.648, 0.423, 10.655], [9.83, 2.774, 5.8], [2.514, 5.866, 5.925], [5.71, 3.415, 8.273], [0.163, 2.631, 12.892], [3.139, 1.234, 15.365], [7.04, 8.724, 6.099], [5.816, 5.068, 13.524], [8.756, 8.79, 12.212], [8.46, 1.379, 8.281], [5.544, 3.488, 9.891], [10.184, 0.46, 11.628], [4.424, 7.41, 6.845], [8.52, 7.338, 11.547], [5.634, 8.903, 5.295], [5.811, 5.746, 12.049], [0.169, 2.018, 11.387], [9.16, 6.843, 7.638], [8.917, 5.226, 5.588], [3.047, 1.699, 9.914], [8.056, 7.41, 9.998], [3.354, 1.25, 6.777], [6.888, 8.104, 7.621], [9.883, 6.485, 11.686], [7.098, 3.296, 6.004], [4.581, 2.198, 6.265], [8.854, 0.055, 7.431], [1.547, 4.957, 12.288], [7.577, 0.627, 11.963], [1.863, 7.658, 7.722], [7.17, 6.698, 12.245], [4.456, 6.609, 12.003], [4.456, 9.025, 14.277], [8.114, 7.74, 5.352], [9.112, 1.453, 23.69], [6.602, 1.522, 18.457], [8.012, 4.958, 20.072], [6.303, 1.451, 23.741], [9.113, 4.955, 23.688], [8.07, 6.672, 18.097], [1.373, 3.202, 21.929], [3.868, 8.452, 23.691], [7.208, 8.457, 16.245], [2.881, 6.898, 17.928], [1.446, 8.304, 18.421], [10.407, 10.2, 23.317], [2.488, 3.378, 18.144], [3.986, 3.336, 19.609], [3.863, 1.458, 23.686], [2.839, 5.032, 20.138], [7.74, 1.452, 22.218], [5.198, 1.472, 19.87], [3.904, 6.701, 21.732], [0.006, 2.835, 17.81], [9.119, 8.454, 23.691], [7.88, 3.25, 18.176], [7.549, 1.846, 15.788], [3.86, 4.955, 23.692], [6.302, 4.951, 23.742], [3.898, 3.209, 21.732], [6.647, 4.94, 18.357], [5.157, 6.702, 23.317], [6.611, 8.535, 18.385], [2.492, 4.953, 22.216], [9.345, 3.067, 19.525], [9.433, 6.468, 19.61], [4.064, 6.698, 19.659], [6.623, 3.202, 21.928], [10.41, 6.702, 23.313], [0.008, 4.797, 19.35], [7.905, 8.491, 20.009], [7.947, 1.44, 20.049], [0.004, 8.251, 19.848], [9.149, 3.201, 21.734], [0.972, 4.538, 17.291], [1.544, 1.524, 18.287], [7.74, 4.952, 22.217], [4.055, 10.22, 19.601], [9.152, 10.201, 21.733], [1.054, 4.953, 23.739], [5.19, 8.496, 19.855], [9.3, 10.011, 19.492], [1.053, 1.451, 23.745], [6.309, 8.454, 23.743], [6.626, 10.201, 21.925], [5.152, 3.202, 23.315], [5.459, 6.78, 18.006], [2.45, 10.098, 18.276], [6.628, 6.704, 21.931], [5.16, 10.2, 23.316], [1.376, 10.203, 21.929], [3.903, 10.199, 21.734], [0.29, 6.583, 17.601], [9.153, 6.704, 21.731], [10.479, 1.153, 19.583], [2.495, 8.453, 22.217], [2.489, 1.453, 22.218], [2.727, 1.532, 20.011], [5.4, 3.249, 18.067], [1.379, 6.704, 21.923], [7.887, 10.311, 18.057], [10.403, 3.201, 23.317], [1.874, 1.311, 16.312], [7.745, 8.452, 22.218], [1.06, 8.451, 23.74], [2.688, 8.356, 20.101], [5.311, 5.011, 19.84], [7.83, 3.015, 13.202], [1.6, 3.904, 13.996], [7.341, 10.337, 15.421], [10.293, 9.285, 17.561], [5.972, 3.176, 14.878], [6.817, 6.605, 14.819], [2.756, 2.068, 13.965], [9.303, 7.688, 16.508], [5.418, 10.237, 18.007], [4.059, 6.1, 16.374], [2.455, 4.941, 15.759], [3.34, 10.127, 14.81], [9.318, 2.402, 14.578], [3.985, 0.76, 12.635], [4.58, 1.781, 15.781], [0.084, 3.836, 15.457], [6.016, 5.107, 16.169], [5.795, 9.886, 14.073], [1.861, 7.516, 12.112]]}, "structure_after_r2SCAN": {"cell_angstrom": [10.5, 10.5, 29.0], "elements": "Si O Si O O O O O O Si O O Si O O O Si O O O Si O O O Si O O O O O Si O Si Si Si Si Si Si O O O O O Si Si O O O Si O O Si O Si Si O O Si O Si O O O O Si O O O O O Si O O Hf O O O O O O O O Hf Hf O Hf O O Hf O O O O O O O O O Hf Hf Hf Hf Hf Hf Hf O Hf O O O O O Hf Hf Hf Hf O O O Hf O O O Hf O O O Hf O O O O O Hf Hf O O O O Hf O Hf O O O O In In O Ho In O In O In O O In Ho O O O O O", "tags": "00101001100001000111111100000101000011100011011011010110011001000110111021122122111211212121211222121211122111121121221122221122221212211212122111111111111111111111", "positions_angstrom": [[4.132, 8.754, 5.957], [2.688, 8.373, 5.255], [8.948, 10.262, 12.356], [7.721, 10.191, 6.318], [8.994, 6.387, 14.456], [3.812, 10.216, 6.565], [1.936, 1.716, 6.076], [4.076, 2.907, 10.254], [4.006, 8.744, 12.537], [5.612, 3.394, 6.669], [0.353, 2.418, 8.165], [10.269, 0.332, 6.672], [8.254, 7.881, 8.493], [9.589, 2.695, 10.364], [8.756, 3.938, 7.928], [3.432, 5.638, 8.375], [9.342, 2.672, 8.759], [1.641, 1.954, 10.629], [4.743, 7.356, 14.76], [6.764, 2.565, 10.551], [3.347, 7.576, 11.615], [5.849, 4.899, 10.513], [5.587, 2.016, 12.781], [1.338, 6.201, 9.872], [0.407, 1.832, 6.627], [3.043, 1.366, 8.345], [9.001, 9.326, 8.475], [4.945, 4.82, 6.246], [0.233, 7.231, 5.577], [9.104, 0.054, 13.979], [9.237, 6.753, 6.015], [3.368, 7.84, 10.012], [8.638, 3.799, 6.301], [2.546, 6.866, 9.0], [3.883, 5.871, 6.82], [1.753, 7.31, 6.103], [0.932, 6.121, 11.456], [7.046, 2.065, 12.073], [3.683, 0.33, 10.575], [9.83, 2.774, 5.8], [2.514, 5.866, 5.925], [5.71, 3.415, 8.273], [0.136, 2.411, 12.828], [3.023, 0.944, 15.081], [7.04, 8.724, 6.099], [5.799, 4.812, 13.35], [8.703, 8.685, 12.175], [8.46, 1.379, 8.281], [5.563, 3.433, 9.871], [10.187, 0.305, 11.461], [4.424, 7.41, 6.845], [8.465, 7.239, 11.508], [5.634, 8.903, 5.295], [5.743, 5.606, 11.951], [0.178, 1.876, 11.306], [9.16, 6.843, 7.638], [8.917, 5.226, 5.588], [3.075, 1.64, 9.915], [7.997, 7.373, 9.972], [3.354, 1.25, 6.777], [6.888, 8.104, 7.621], [9.824, 6.388, 11.589], [7.098, 3.296, 6.004], [4.581, 2.198, 6.265], [8.854, 0.055, 7.431], [1.431, 4.774, 12.115], [7.616, 0.554, 11.874], [1.863, 7.658, 7.722], [7.076, 6.622, 12.193], [4.313, 6.338, 11.931], [4.498, 8.809, 14.147], [8.114, 7.74, 5.352], [9.147, 1.107, 23.276], [6.693, 1.219, 17.992], [8.083, 4.639, 19.687], [6.338, 1.104, 23.327], [9.148, 4.609, 23.274], [8.158, 6.336, 17.711], [1.408, 2.856, 21.515], [3.903, 8.105, 23.278], [7.287, 8.067, 15.884], [2.943, 6.584, 17.532], [1.52, 7.989, 18.039], [10.442, 9.854, 22.903], [2.571, 2.974, 17.753], [4.062, 2.988, 19.191], [3.898, 1.112, 23.272], [2.875, 4.694, 19.695], [7.775, 1.106, 21.804], [5.25, 1.159, 19.393], [3.939, 6.355, 21.318], [0.061, 2.517, 17.478], [9.154, 8.107, 23.277], [7.966, 2.957, 17.807], [7.426, 1.533, 15.694], [3.895, 4.609, 23.278], [6.337, 4.605, 23.328], [3.933, 2.862, 21.318], [6.735, 4.631, 18.011], [5.192, 6.356, 22.903], [6.654, 8.185, 18.004], [2.527, 4.607, 21.802], [9.4, 2.736, 19.163], [9.515, 6.15, 19.226], [4.108, 6.355, 19.27], [6.658, 2.856, 21.514], [10.445, 6.356, 22.899], [0.078, 4.463, 19.016], [7.954, 8.173, 19.596], [7.994, 1.084, 19.615], [0.059, 7.949, 19.469], [9.184, 2.855, 21.32], [1.072, 4.236, 17.029], [1.566, 1.167, 17.929], [7.775, 4.606, 21.803], [4.13, 9.904, 19.186], [9.187, 9.854, 21.319], [1.088, 4.606, 23.325], [5.237, 8.172, 19.466], [9.351, 9.68, 19.09], [1.088, 1.105, 23.331], [6.344, 8.107, 23.329], [6.661, 9.855, 21.511], [5.187, 2.856, 22.901], [5.519, 6.449, 17.664], [2.54, 9.776, 17.847], [6.663, 6.357, 21.517], [5.195, 9.854, 22.902], [1.411, 9.856, 21.515], [3.938, 9.853, 21.32], [0.364, 6.27, 17.296], [9.188, 6.357, 21.317], [10.528, 0.806, 19.226], [2.53, 8.107, 21.804], [2.524, 1.106, 21.804], [2.783, 1.169, 19.623], [5.483, 2.961, 17.618], [1.414, 6.358, 21.509], [7.975, 9.983, 17.588], [10.438, 2.855, 22.904], [1.682, 1.008, 15.922], [7.78, 8.106, 21.805], [1.094, 8.104, 23.326], [2.734, 8.021, 19.696], [5.362, 4.664, 19.463], [7.852, 2.873, 13.228], [1.63, 3.638, 13.757], [7.431, 10.02, 15.247], [10.378, 8.981, 17.18], [5.906, 2.893, 14.81], [6.982, 6.292, 14.537], [2.739, 1.753, 13.651], [9.423, 7.368, 16.141], [5.501, 9.884, 17.587], [4.161, 5.792, 16.008], [2.564, 4.615, 15.455], [3.31, 9.835, 14.639], [9.328, 2.198, 14.566], [4.159, 0.524, 12.525], [4.422, 1.528, 15.566], [0.115, 3.684, 15.266], [6.178, 4.842, 15.881], [5.805, 9.725, 13.954], [1.826, 7.353, 12.122]]}, "notes_on_the_results": {"known_limit": "Where our DFT code holds a lanthanide's 4f shell in the core, it uses pslibrary's PAW files with an added f projector. That projector was set by agreement with VASP, so a repeat in VASP isn't wholly independent. "}, "run_times": ["melt and quench of 2 cells with the learned potential PET-MAD, 64 runs (164 atoms): 1,989 to 6,169 s each on 4 vCPUs (AMD EPYC, Intel Xeon).", "r²SCAN relaxation in our DFT code, 128 runs (164 atoms): 141 to 1,187 s each on 16 vCPUs (AMD EPYC, Intel Xeon).", "HSE06 single point in our DFT code, 4 runs (164 atoms): 423 to 1,317 s each on 16 vCPUs (AMD EPYC, Intel Xeon)."]}